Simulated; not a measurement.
{"fragment": "SiCl3I", "formula": "SiCl3I", "face": "Mo₃Si(110)", "about": "Part of a network of reactions for the thermal atomic layer deposition of Mo3Si on itself. The slab was cut from the crystal at rev-vdW-DF2's lattice (a = 4.891 Å), and is 6.7 Å thick, with its lowest 44% of atoms held and Si outermost. In rev-vdW-DF2 it had the lowest surface energy of 15 endings of 5 low-index faces that aren't polar, each in its smallest cell, at chemical potentials midway between those of the film's equilibria with its two neighbouring solids. In rev-vdW-DF2's tests of this slab with Cl, CO and an adatom, a finer k-mesh than the energies' moved an energy of adsorption by up to 0.008 eV (0.5%), a wider cell (where the site was the same) by 0.005 eV (0.3%), and more held layers by 0.05 eV (3.1%), where the percentages are of those energies' mean size.", "method": "Plane-wave PAW DFT. rev-vdW-DF2 made the structures and vibrations, from starts that learned potentials proposed, and r²SCAN+rVV10, optB88-vdW and RPBE are single points on those structures. optB88-vdW is close kin to rev-vdW-DF2, so their agreement shows little, and RPBE has no dispersion, so it binds large fragments too weakly. A star marks what is adsorbed. Each fragment is alone in its cell on a clean face, where a film that grows is crowded and rough. Energies are electronic, with no zero-point energy unless they say so. The slab is Mo48Si24, with its lowest 32 atoms held, in a cell of 1.35 nm² by 25 Å, with a dipole correction. Its k-mesh is 2×2 shifted for structures and 3×3 shifted for energies, which are extrapolated from a Gaussian smearing of 0.2 eV. Each energy had a search for lower electronic states. rev-vdW-DF2's also tested for a magnet, and the other methods have spin only where it found one. Free molecules and solids were relaxed in rev-vdW-DF2 too, in cells and meshes of their own, and each method has one cutoff for them and the slab. Atoms count as bonded within 1.22 times the sum of their covalent radii plus 0.1 Å, and hollows of different stacking aren't told apart. Wavenumbers are with the slab held still, so by the reduced mass the stretch of a bond to one of its atoms is too low, by up to about half where that atom is much the lighter.", "search": "The learned potential PET-MAD relaxed 112 starts, which were made by bringing the free molecule down onto the face, so a form that lies behind a barrier isn't among them. It then tried 96 changes to the lowest. Another learned potential relaxed 144 more starts. DFT relaxed 5 of the proposed structures.", "known_errors": ["Against 9 binding energies of H, O and small molecules on Ru, Rh and Ir, derived from measurements, the mean absolute error was 0.33 eV (29% of the mean size) in rev-vdW-DF2, 0.49 (43%) in r²SCAN+rVV10, 0.33 (29%) in optB88-vdW and 0.29 (25%) in RPBE. In rev-vdW-DF2, all of them were too strong. RPBE's error is mostly that of NH₃ and two alkanes, which it binds too weakly or not at all. In rev-vdW-DF2, 7 differences between them of over 0.2 eV (0.61 on average) were 25% off, and 100% had the right sign. So rev-vdW-DF2 missed our pass mark (0.2 eV and 25%, with differences under 50% off and 85% right in sign). Trends between faces are barely tested. No measured case had a halogen, a precursor or a large ligand, or was on Mo or a compound.", "A random 75 early fragments were searched again, about three times as hard and from another seed. In rev-vdW-DF2 that found a state over 0.1 eV lower (3% of a mean formation energy) in 6 of them, by at most 0.8 eV. The larger ones among them had had about 50 to 65 starts on PET-MAD, where later ones have 112."], "adsorption_energy_eV": {"reaction": "SiCl3I(g) → SiCl3I*", "rev-vdW-DF2": -0.72, "r²SCAN+rVV10": -0.74, "optB88-vdW": -0.79, "RPBE": 0.25, "range": "1.04 eV, 166% of their mean size (0.07 eV without RPBE)", "signs": "differ, but only by RPBE's"}, "formation_energy_eV": {"reaction": "3 HCl(g) + SiH4(g) + HI(g) → SiCl3I* + 4 H2(g)", "rev-vdW-DF2": -3.72, "r²SCAN+rVV10": -3.88, "optB88-vdW": -3.88, "RPBE": -2.37, "range": "1.51 eV, 44% of their mean size (0.16 eV without RPBE)", "signs": "agree"}, "desorption": {"about": "Whole, by detailed balance with an ideal gas, assuming that every collision sticks with no barrier, on 15 sites a nm². It may react sooner. The adsorbate's atoms vibrate harmonically on a rigid slab, with imaginary modes and those under 50 cm⁻¹ raised to that, which understates the entropy of what is loosely bound.", "°C": [200, 300, 400], "rev-vdW-DF2_zero_point_change_on_adsorbing_eV": 0.01, "free_energy_of_adsorption_at_10_Pa_eV": {"rev-vdW-DF2": [0.56, 0.81, 1.06], "r²SCAN+rVV10": [0.54, 0.79, 1.04], "optB88-vdW": [0.49, 0.74, 0.99]}, "log10_rate_constant_per_s": {"rev-vdW-DF2": [9.6, 10.8, 11.5], "r²SCAN+rVV10": [9.4, 10.6, 11.4], "optB88-vdW": [8.9, 10.2, 11.0], "range": [0.7, 0.6, 0.5]}, "unbound_at_this_structure_or_too_weakly_bound_for_a_rate_in": ["RPBE"]}, "in_rev-vdW-DF2": {"bonded": "I to 1 Mo", "bonds_to_the_slab_Å": {"I5–Mo(s)": [2.94]}, "own_bonds_Å": {"Cl1–Si2": 2.04, "Si2–Cl3": 2.04, "Si2–Cl4": 2.05, "Si2–I5": 2.5}, "bader_charge_e": -0.03, "bader_charges_e": {"Cl1": -0.71, "Si2": 2.43, "Cl3": -0.72, "Cl4": -0.73, "I5": -0.3}, "work_function_eV": {"clean": 4.7, "with_it": 4.39}, "d_band_centre_of_the_bonded_atoms_when_clean_eV": -0.28, "largest_move_of_a_slab_atom_Å": 0.12, "wavenumbers_cm-1": "15 27 32 40 48 64 105 115 137 171 177 284 466 557 571", "poses_and_their_eV_above_it_on_the_structures_mesh": [["I to 1 Mo", 0.0], ["I to 1 Mo", 0.06]], "structure_Å": "Cl1 0.00 0.00 5.57; Si2 0.49 -0.08 3.58; Cl3 2.52 0.07 3.39; Cl4 -0.14 -1.87 2.82; I5 -0.70 1.80 2.43; Mo(s) -0.77 1.32 -0.47"}, "run_times": ["a search for a fragment's poses with the learned potential PET-MAD (77 atoms): 646 s on 16 vCPUs (AMD EPYC).", "relaxations with a learned potential, and not DFT (77 atoms): 18 s on one shared H100.", "rev-vdW-DF2 relaxation of a slab, 7 runs (72 to 77 atoms): 31 to 397 s each on 16 vCPUs (AMD EPYC, Intel Xeon).", "rev-vdW-DF2 single point on a slab, with a search for lower electronic states, 3 runs (72 to 77 atoms): 15 to 350 s each on 16 vCPUs (AMD EPYC).", "r²SCAN+rVV10 single point on a slab, with a search for lower electronic states, 2 runs (72 to 77 atoms): 108 to 208 s each on 16 vCPUs (AMD EPYC).", "optB88-vdW single point on a slab, with a search for lower electronic states, 2 runs (72 to 77 atoms): 43 to 78 s each on 16 vCPUs (AMD EPYC).", "RPBE single point on a slab, with a search for lower electronic states, 2 runs (72 to 77 atoms): 35 to 67 s each on 16 vCPUs (AMD EPYC).", "rev-vdW-DF2 force constants of an adsorbate by finite differences in the DFT code (77 atoms): 677 s on 16 vCPUs (AMD EPYC)."]}